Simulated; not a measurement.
{"property": "hyperfine couplings of a paramagnetic defect, as ESR and ENDOR would see them", "host": "α-quartz SiO₂", "formula": "SiO2", "defect": "Ga on a site of Si next to N on a site of O", "symbol": "Ga_Si–N_O", "charge": 1, "spin_S": "1/2", "method": "Every coupling is calculated by DFT, and not measured, in the plane-wave PAW program VASP 6.6.1 (a patched build), with the tensors as in Szász, Hornos, Marsman and Gali (Phys. Rev. B 88, 075202). Each is under its method's name: the screened hybrid HSE06; DD-PBE0, an unscreened hybrid with a share of 1/ε∞ = 0.417 of exact exchange (with ε∞ from r²SCAN in our DFT code); the meta-GGA r²SCAN; or the GGA PBEsol. With less exact exchange a trapped carrier tends to spread further. The cell has 144 sites, on r²SCAN's lattice from our DFT code, with the Γ point alone, a cutoff of 405 eV and the PAW files Ga_d_GW, N, O and Si_GW. The starting structure and the spin came from an earlier search over sites, shapes and spins, in r²SCAN and HSE06 in our DFT code. HSE06 relaxed it at that spin, aiming at forces under 0.05 eV/Å. Each method was then made self-consistent at that one structure and spin, from HSE06's orbitals. The contact term includes VASP's perturbative term for the core's polarisation at N and O, which VASP finds with a GGA's potential in every method. It leaves out the frozen core's polarisation at Ga and Si. The calculation is scalar-relativistic, with no spin–orbit coupling, and so has no g shift and no orbital term. It has no vibrations either. Nuclear spins, moments and abundances are from EasySpin's table, after Stone (IAEA INDC(NDS)-0658 and 0650).", "lab_check": "For nuclei other than transition-metal guests' own, the method passed its check against 73 measured couplings of 45 centres: HSE06's median error in a coupling's size was 7%, with 65 within 30%. DD-PBE0's was 7%, r²SCAN's 10% and PBEsol's 19%. HSE06's median error in 16 measured quadrupole couplings' sizes was 8%, and 58 of 71 centres had the point group of their source's model. Signs weren't checked, and many of the measured values were read from abstracts or from others' tables. Another 8 measured centres have no finished calculation.", "known_error": "In tests in HSE06 on a few centres, the largest coupling of the atom with the most spin changed by up to 7% in a cell twice as large (5 centres, in SiC, AlN, Si₃N₄ and HfO₂), by up to 3% with a higher cutoff and finer grids (9 centres), and by under 1% when relaxed further (10). In the first two of those tests, weaker couplings changed by up to 11% and 6%. All of those were at the Γ point. For five more centres in smaller cells of InGaZnO₄, In₂O₃ and ZnO, three of them at a mean-value point, the higher cutoff and finer grids changed none by over 4%. In narrower gaps the spin reaches further, and the errors are larger: for Se⁺ in Si, in PBEsol, 512 sites on a mesh changed the nearest Si's coupling by about 20%, and a weaker one by over a factor of two. Each PAW file was tested on a few small radicals or free ions, against all-electron X2C in PySCF in the same functional, with the coupling's operator by our own code. Each isotope below has VASP's error in a for the worst test with s-like spin, and for the worst with pure p or d spin, whose a comes from polarisation alone, where there was such a test. Those errors are percentages of the all-electron HSE06 value, and a positive one lies on the side away from zero. With p or d spin, much of r²SCAN's and PBEsol's difference from HSE06 in a is this error in the core's treatment, so b and the atoms' spins compare the functionals more fairly. The field gradients weren't tested in that way. Quadrupole couplings of B, Zn, Ga, Ge and In may be somewhat off. Searching 61 defects again, with three times the random moves, found a lower state at 7 of their 183 stable charges (4%).", "definitions": "Couplings are for H = S·A·I, with the state's whole spin S, and include the sign of the isotope's magnetic moment. The isotropic part a is the contact term. The axial part b is half of the dipolar principal value of largest size, so an axial tensor has a + 2b along its axis and a − b across it. At g = 2, 28.0 MHz splits a line by 1 mT. Vzz is the electric field gradient's principal value of largest size, and η is |Vxx − Vyy|/|Vzz|. In the methods other than HSE06, b and Vzz are from the principal values whose axes lie nearest to HSE06's. An atom's spin is the net spin, in electrons, of all the space that is nearer to it than to any other atom, so a vacancy's is shared among its neighbours. The parts by angular momentum are those within its PAW sphere, which misses much of a diffuse orbital and can take in some of a neighbour's. Places are in Å from the defect's middle. They and the axes are in the Cartesian frame of the primitive cell below. A small v is a vacancy.", "structure_in_HSE06": {"in_words": "One Ga lies between the sites, with 3 O at 1.74 to 2.06 Å and 1 N at 1.95 Å. One N lies 0.47 Å from a 2-fold site of O, with 1 O at 1.33 Å, 1 Si at 1.82 Å and 1 Ga at 1.95 Å. A 4-fold site of Si is empty, 1.32 Å from the Ga and 1.35 Å from the N. Those two atoms are 1.95 Å apart.", "atoms_as_element_x_y_z_spin": ["Ga 0.92 -0.15 -0.40 0.00", "N -0.84 0.60 0.00 0.67", "O -1.18 -0.20 1.01 0.27", "O 1.77 0.00 1.11 0.00", "O 0.20 -1.60 -1.11 0.01", "Si -1.75 1.49 -1.30 0.01", "O 2.34 0.30 -1.82 0.00"]}, "spin_on_all_atoms_by_element": {"HSE06": {"Ga": -0.01, "N": 0.67, "O": 0.32, "Si": 0.01}, "DD-PBE0": {"Ga": -0.01, "N": 0.7, "O": 0.29, "Si": 0.01}, "r²SCAN": {"Ga": -0.01, "N": 0.67, "O": 0.33, "Si": 0.01}, "PBEsol": {"Ga": 0.0, "N": 0.61, "O": 0.37, "Si": 0.02}}, "isotopes": {"¹⁴N": {"I": "1", "γ/2π_MHz/T": 3.078, "Q_barn": 0.02044, "natural_abundance_percent": 99.632, "tests_on_radicals": {"with s-like spin": {"all_electron_a_in_HSE06_MHz": 127, "VASP's_error_percent": {"HSE06": 2, "r²SCAN": 13, "PBEsol": 5}}, "with pure p spin": {"all_electron_a_in_HSE06_MHz": 26.2, "VASP's_error_percent": {"HSE06": 6, "r²SCAN": 67, "PBEsol": 22}}, "VASP's_error_in_b_in_HSE06_percent": 3}}, "⁶⁹Ga": {"I": "3/2", "γ/2π_MHz/T": 10.248, "Q_barn": 0.171, "natural_abundance_percent": 60.108, "tests_on_radicals": {"with s-like spin": {"all_electron_a_in_HSE06_MHz": 1783, "VASP's_error_percent": {"HSE06": -1, "r²SCAN": -3, "PBEsol": 0}}, "with pure p spin": {"all_electron_a_in_HSE06_MHz": -310, "VASP's_error_percent": {"HSE06": 22, "r²SCAN": 31, "PBEsol": 5}}, "VASP's_error_in_b_in_HSE06_percent": -2}}, "¹⁷O": {"I": "5/2", "γ/2π_MHz/T": -5.774, "Q_barn": -0.0256, "natural_abundance_percent": 0.038, "tests_on_radicals": {"with s-like spin": {"all_electron_a_in_HSE06_MHz": -275, "VASP's_error_percent": {"HSE06": 3, "r²SCAN": 15, "PBEsol": 6}}, "with pure p spin": {"all_electron_a_in_HSE06_MHz": -58.8, "VASP's_error_percent": {"HSE06": 5, "r²SCAN": 69, "PBEsol": 19}}, "VASP's_error_in_b_in_HSE06_percent": 2}}, "²⁹Si": {"I": "1/2", "γ/2π_MHz/T": -8.465, "natural_abundance_percent": 4.6832, "tests_on_radicals": {"with s-like spin": {"all_electron_a_in_HSE06_MHz": -416, "VASP's_error_percent": {"HSE06": 1, "r²SCAN": -5, "PBEsol": 2}}, "with pure p spin": {"all_electron_a_in_HSE06_MHz": -145, "VASP's_error_percent": {"HSE06": 3, "r²SCAN": -15, "PBEsol": 8}}, "VASP's_error_in_b_in_HSE06_percent": -1}}}, "about_the_shells": "No symmetry was imposed on the runs. The approximate point group has those of the crystal's operations that keep the nearby atoms within 0.07 Å (0.2 Å in a flexible network, if its bonds match), and the main spins and their couplings within 15%, in HSE06 or on a mesh if one was run. Spins and tensors are averaged over it, since the supercell and its k-point often have less symmetry than the defect. Where they split like nuclei by more than that, the group found is too low. A shell is the nuclei of one element that lie about as far from the defect's middle and whose principal values match within about 5% of the largest, by symmetry or by chance. Its values are their mean, and its place, neighbours and axis are those of one of them. Only the defect's own atoms, those with the most spin and the most strongly coupled are given, and none that lies nearly as close to the defect's image in the next cell. The values are for one frozen structure, whose spin can be gathered on fewer atoms than ESR finds. A real centre that hops or tunnels between like distortions shows their average, and one on another of the host's sites may differ.", "approximate_point_group": "C1", "shells": [{"nucleus": "¹⁴N", "count": 1, "role": "the defect's own and the one with the most spin in HSE06", "place_Å": "-0.84 0.60 0.00", "neighbours": "1 O at 1.33 Å, 1 Si at 1.82 Å and 1 Ga at 1.95 Å", "spin_on_each_atom": {"HSE06": 0.671, "DD-PBE0": 0.705, "r²SCAN": 0.665, "PBEsol": 0.612}, "spin_in_its_sphere_in_HSE06": {"s": 0.022, "p": 0.449}, "isotropic_a_MHz": {"HSE06": 38.8, "DD-PBE0": 48.0, "r²SCAN": 57.1, "PBEsol": 24.6}, "core's_part_of_a_in_HSE06_MHz": -35.5, "axial_b_MHz": {"HSE06": 35.6, "DD-PBE0": 37.2, "r²SCAN": 36.1, "PBEsol": 31.9}, "principal_values_in_HSE06_MHz": [110, 4.31, 2.03], "axis_of_b_in_HSE06": "0.21 0.77 0.61", "quadrupole_coupling_eQVzz/h_MHz": {"HSE06": 4.88, "DD-PBE0": 4.8, "r²SCAN": 4.99, "PBEsol": 4.9}, "η_in_HSE06": 0.89}, {"nucleus": "⁶⁹Ga", "count": 1, "role": "the defect's own", "place_Å": "0.92 -0.15 -0.40", "from_the_nearest_atom_with_the_most_spin_Å": 1.95, "neighbours": "3 O at 1.74 to 2.06 Å and 1 N at 1.95 Å", "spin_on_each_atom": {"HSE06": -0.005, "DD-PBE0": -0.006, "r²SCAN": -0.006, "PBEsol": -0.003}, "spin_in_its_sphere_in_HSE06": {"s": -0.005, "p": -0.007, "d": 0.004}, "isotropic_a_MHz": {"HSE06": -98.4, "DD-PBE0": -107, "r²SCAN": -113, "PBEsol": -91.0}, "axial_b_MHz": {"HSE06": -2.75, "DD-PBE0": -3.16, "r²SCAN": -3.18, "PBEsol": -2.5}, "principal_values_in_HSE06_MHz": [-104, -97.8, -93.6], "axis_of_b_in_HSE06": "-0.41 0.90 -0.13", "quadrupole_coupling_eQVzz/h_MHz": {"HSE06": -58.8, "DD-PBE0": -60.6, "r²SCAN": -56.4, "PBEsol": -55.6}, "η_in_HSE06": 0.89}, {"nucleus": "¹⁷O", "count": 1, "place_Å": "-1.18 -0.20 1.01", "from_the_nearest_atom_with_the_most_spin_Å": 1.33, "neighbours": "1 N at 1.33 Å and 1 Si at 1.73 Å", "spin_on_each_atom": {"HSE06": 0.268, "DD-PBE0": 0.251, "r²SCAN": 0.267, "PBEsol": 0.286}, "spin_in_its_sphere_in_HSE06": {"s": 0.005, "p": 0.218}, "isotropic_a_MHz": {"HSE06": -32.7, "DD-PBE0": -42.0, "r²SCAN": -47.2, "PBEsol": -15.0}, "core's_part_of_a_in_HSE06_MHz": 39.5, "axial_b_MHz": {"HSE06": -49.5, "DD-PBE0": -47.9, "r²SCAN": -48.8, "PBEsol": -49.8}, "principal_values_in_HSE06_MHz": [-132, 18.6, 15.0], "axis_of_b_in_HSE06": "0.23 0.77 0.60", "quadrupole_coupling_eQVzz/h_MHz": {"HSE06": -13.1, "DD-PBE0": -13.5, "r²SCAN": -13.2, "PBEsol": -12.4}, "η_in_HSE06": 0.43}, {"nucleus": "²⁹Si", "count": 1, "place_Å": "-1.75 1.49 -1.30", "from_the_nearest_atom_with_the_most_spin_Å": 1.82, "neighbours": "3 O at 1.59 to 1.63 Å and 1 N at 1.82 Å", "spin_on_each_atom": {"HSE06": 0.008, "DD-PBE0": 0.006, "r²SCAN": 0.005, "PBEsol": 0.01}, "spin_in_its_sphere_in_HSE06": {"s": -0.002, "p": -0.004, "d": 0.004}, "isotropic_a_MHz": {"HSE06": 17.9, "DD-PBE0": 22.0, "r²SCAN": 19.8, "PBEsol": 12.9}, "axial_b_MHz": {"HSE06": -1.16, "DD-PBE0": -1.13, "r²SCAN": -1.05, "PBEsol": -1.18}, "principal_values_in_HSE06_MHz": [19.4, 18.6, 15.5], "axis_of_b_in_HSE06": "-0.42 0.89 -0.15"}, {"nucleus": "¹⁷O", "count": 1, "place_Å": "-2.62 0.39 -2.03", "from_the_nearest_atom_with_the_most_spin_Å": 2.72, "neighbours": "2 Si at 1.59 to 1.63 Å", "spin_on_each_atom": {"HSE06": 0.021, "DD-PBE0": 0.018, "r²SCAN": 0.025, "PBEsol": 0.03}, "spin_in_its_sphere_in_HSE06": {"s": 0.001, "p": 0.018}, "isotropic_a_MHz": {"HSE06": -6.03, "DD-PBE0": -6.46, "r²SCAN": -7.22, "PBEsol": -5.32}, "core's_part_of_a_in_HSE06_MHz": 3.12, "axial_b_MHz": {"HSE06": -4.15, "DD-PBE0": -3.72, "r²SCAN": -4.96, "PBEsol": -5.34}, "principal_values_in_HSE06_MHz": [-14.3, -1.92, -1.84], "axis_of_b_in_HSE06": "0.73 -0.27 0.63", "quadrupole_coupling_eQVzz/h_MHz": {"HSE06": -5.35, "DD-PBE0": -5.47, "r²SCAN": -5.07, "PBEsol": -5.01}, "η_in_HSE06": 0.14}, {"nucleus": "¹⁷O", "count": 1, "place_Å": "0.20 -1.60 -1.11", "from_the_nearest_atom_with_the_most_spin_Å": 2.67, "neighbours": "1 Si at 1.60 Å and 1 Ga at 1.77 Å", "spin_on_each_atom": {"HSE06": 0.01, "DD-PBE0": 0.009, "r²SCAN": 0.011, "PBEsol": 0.014}, "spin_in_its_sphere_in_HSE06": {"s": 0.001, "p": 0.008}, "isotropic_a_MHz": {"HSE06": -6.79, "DD-PBE0": -6.62, "r²SCAN": -8.01, "PBEsol": -7.51}, "core's_part_of_a_in_HSE06_MHz": 1.15, "axial_b_MHz": {"HSE06": -1.83, "DD-PBE0": -1.69, "r²SCAN": -2.13, "PBEsol": -2.23}, "principal_values_in_HSE06_MHz": [-10.5, -5.22, -4.71], "axis_of_b_in_HSE06": "-0.28 0.96 0.00", "quadrupole_coupling_eQVzz/h_MHz": {"HSE06": -4.69, "DD-PBE0": -4.69, "r²SCAN": -4.52, "PBEsol": -4.6}, "η_in_HSE06": 0.7}, {"nucleus": "²⁹Si", "count": 1, "place_Å": "-2.61 -0.39 1.97", "from_the_nearest_atom_with_the_most_spin_Å": 2.83, "neighbours": "4 O at 1.58 to 1.73 Å", "spin_on_each_atom": {"HSE06": 0.004, "DD-PBE0": 0.003, "r²SCAN": 0.004, "PBEsol": 0.006}, "spin_in_its_sphere_in_HSE06": {"s": -0.001, "p": -0.002, "d": 0.002}, "isotropic_a_MHz": {"HSE06": 8.19, "DD-PBE0": 8.98, "r²SCAN": 8.54, "PBEsol": 7.51}, "axial_b_MHz": {"HSE06": -0.52, "DD-PBE0": -0.48, "r²SCAN": -0.48, "PBEsol": -0.52}, "principal_values_in_HSE06_MHz": [9.14, 8.28, 7.15]}, {"nucleus": "¹⁷O", "count": 1, "place_Å": "-2.42 0.60 3.18", "from_the_nearest_atom_with_the_most_spin_Å": 3.55, "neighbours": "2 Si at 1.58 to 1.61 Å", "spin_on_each_atom": {"HSE06": 0.009, "DD-PBE0": 0.006, "r²SCAN": 0.011, "PBEsol": 0.015}, "spin_in_its_sphere_in_HSE06": {"p": 0.008}, "isotropic_a_MHz": {"HSE06": -1.38, "DD-PBE0": -1.48, "r²SCAN": -2.03, "PBEsol": -1.02}, "core's_part_of_a_in_HSE06_MHz": 1.31, "axial_b_MHz": {"HSE06": -1.86, "DD-PBE0": -1.49, "r²SCAN": -2.2, "PBEsol": -2.79}, "principal_values_in_HSE06_MHz": [-5.1, 0.51, 0.46], "axis_of_b_in_HSE06": "-0.69 0.14 0.71", "quadrupole_coupling_eQVzz/h_MHz": {"HSE06": -5.25, "DD-PBE0": -5.37, "r²SCAN": -4.99, "PBEsol": -4.93}, "η_in_HSE06": 0.3}], "agreement_between_methods": {"about": "Each is against HSE06. The overlap is 1 − Σ|s − s′|/Σ(|s| + |s′|) over all atoms, and is 1 where their spins are the same. The counts and the mean are over the shells above that have a principal value of 5 MHz or more in HSE06, and the mean is of the changes' sizes, in the principal value whose axis lies nearest to that of HSE06's largest.", "DD-PBE0": {"overlap_of_the_atoms'_spins": 0.97, "shells_with_the_same_sign_of_a": "8 of 8", "same_strongest_shell": true, "mean_change_in_the_largest_principal_value_percent": 9}, "r²SCAN": {"overlap_of_the_atoms'_spins": 0.99, "shells_with_the_same_sign_of_a": "8 of 8", "same_strongest_shell": true, "mean_change_in_the_largest_principal_value_percent": 15}, "PBEsol": {"overlap_of_the_atoms'_spins": 0.94, "shells_with_the_same_sign_of_a": "8 of 8", "same_strongest_shell": true, "mean_change_in_the_largest_principal_value_percent": 16}}, "host_crystal": {"space_group": "P3_221", "primitive_cell_Å": ["4.9192 0.0000 0.0000", "-2.4596 4.2602 0.0000", "0.0000 0.0000 5.4160"], "supercell_matrix": [[-2, 1, 0], [-2, -3, 0], [2, 1, 2]], "nearest_image_Å": 13}, "run_times": ["a rough start in PBEsol or PBEsol+U, an HSE06 relaxation, and the couplings in HSE06 and then in the three other methods, in VASP (144 atoms): 4,538 s on 16 vCPUs (AMD EPYC)."]}